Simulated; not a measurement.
{"formula": "CuScOTe", "space_group": "P4/nmm", "property": "band gap under pressure", "method": {"name": "r²SCAN, from cells of slightly less and more volume with the shape and atoms relaxed, at 0 K", "program": "dft", "known_error": "In our tests of r²SCAN on nine mostly stiff crystals without moments, the gap's dE/d ln V was on average 1.0 eV from the measured one and its dE/dP 7 meV per GPa, though a soft crystal's error per GPa can be many times that."}, "notes": ["The slopes leave out spin–orbit coupling, which can change them.", "The remaining notes are on the crystal's structure and ground state.", "r²SCAN puts Cu's and Ag's filled d levels too high, so such a compound's gap is typically 0.6 to 1.1 eV too narrow, and can close."], "structure": {"origin_choice": 2, "cell": {"a": 3.794, "c": 9.343}, "sites": [["Cu", "2a", 0.75, 0.25, 0], ["Sc", "2c", 0.25, 0.25, 0.3984], ["O", "2b", 0.75, 0.25, 0.5], ["Te", "2c", 0.25, 0.25, 0.802]], "relaxed_in": "r²SCAN", "starting_structure": "a calculated one from the Open Quantum Materials Database"}, "values": {"gap_slope_with_pressure_meV_per_GPa": 30.4, "gap_slope_with_log_volume_eV": -2.69, "least_direct_gap_slope_with_log_volume_eV": -4.52, "hydrostatic_bulk_modulus_GPa": 88.6}, "ground_state": {"method": "r²SCAN", "program": "dft", "energy_above_hull_meV_per_atom": 100, "band_gap_eV": 0.76, "band_gap_with_spin_orbit_eV": 0.69, "magnetic_order": "none"}, "notes_on_the_results": {"notes": ["With 2% less and more volume (steps of 0.02 in ln V), and the shape and atoms relaxed, the pressure changes by +1.85 and −1.69 GPa, which is a bulk modulus of 88.6 GPa. Each 1% of volume changes a by 0.29% and c by 0.41%.", "The r²SCAN gap changes by +52 meV when squeezed and by −56 meV when stretched, so dE/d ln V is −2.69 eV and dE/dP is 30.4 meV per GPa.", "The least direct gap changes by +88 meV when squeezed and by −93 meV when stretched, so its dE/d ln V is −4.52 eV and its dE/dP is 51.0 meV per GPa."]}, "run_times": {"this_property": ["r²SCAN relaxation in a fixed cell, 5 runs (8 atoms, 294 k-points): from 12 s (1 step) to 30 s (4 steps) on 4 vCPUs (AMD EPYC), summing to 1.7 min.", "r²SCAN single point with band energies, 3 runs (8 atoms, 192 k-points, bands at 28 k-points): 9 to 11 s each on 4 vCPUs (AMD EPYC), summing to 30 s.", "Together these used 8.8 vCPU-minutes."]}}